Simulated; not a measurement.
{"formula": "Ti3O3N2", "space_group": "Cm", "property": "spin–orbit splittings at the band edges", "method": {"name": "r²SCAN with spin–orbit coupling", "program": "dft", "known_error": "In our tests on 11 semiconductors with no atom heavier than tellurium, r²SCAN's split-off energies were typically 5% under the measured ones (in Carrier and Wei, arXiv:cond-mat/0403409), while its gaps are usually too narrow, and its spin splittings have had only one test against measurement (Sakano et al., arXiv:1205.3005)."}, "notes": ["The bands, and so the gap, were made self-consistent with spin–orbit coupling, with no atom moved.", "Coordinates of k are in the reciprocal axes of the conventional cell.", "The remaining notes are on the crystal's structure and ground state.", "The gap in r²SCAN is typically 20 to 30% too narrow, by our tests."], "structure": {"cell": {"a": 9.694, "b": 3.821, "c": 9.836, "beta": 90.53}, "sites": [["Ti", "2a", 0, 0, 0], ["Ti", "2a", 0.0014, 0, 0.3748], ["Ti", "2a", 0.0543, 0, 0.6832], ["Ti", "2a", 0.6549, 0, 0.1916], ["Ti", "2a", 0.7138, 0, 0.4907], ["Ti", "2a", 0.7195, 0, 0.8739], ["O", "2a", 0.5389, 0, 0.0047], ["O", "2a", 0.6077, 0, 0.6855], ["O", "2a", 0.807, 0, 0.0492], ["O", "2a", 0.8089, 0, 0.3159], ["O", "2a", 0.8961, 0, 0.8117], ["O", "2a", 0.9017, 0, 0.5518], ["N", "2a", 0.0918, 0, 0.1791], ["N", "2a", 0.1591, 0, 0.8622], ["N", "2a", 0.1647, 0, 0.5137], ["N", "2a", 0.5487, 0, 0.3611]], "relaxed_in": "r²SCAN", "starting_structure": "a calculated one from the Alexandria database"}, "values": {"r²SCAN_gap_without_the_coupling_eV": 1.96, "r²SCAN_gap_with_the_coupling_eV": 1.96, "valence_top_at": "Γ", "conduction_bottom_at": "zone-boundary point k = (1, 0, 0)", "valence_spin_splitting_meV": 0, "valence_spin_splitting_coefficient_α_eV_Å": "under 0.05", "conduction_spin_splitting_meV": 0, "conduction_spin_splitting_coefficient_α_eV_Å": "under 0.05"}, "ground_state": {"method": "r²SCAN", "program": "dft", "energy_above_hull_meV_per_atom": 10, "magnetic_order": "none"}, "notes_on_the_results": {"notes": ["Without the coupling, neither edge is a threefold level that lies clear of the other bands, so no split-off energy is given.", "Spins at the valence edge: the band's two branches lie within 1 meV of each other. Near Γ they have no splitting that is linear in k, or one with a coefficient under 0.05 eV Å.", "Spins at the conduction edge: the band's two branches lie within 1 meV of each other. Near the zone-boundary point k = (1, 0, 0) they have no splitting that is linear in k, or one with a coefficient under 0.05 eV Å."]}, "run_times": {"this_property": ["r²SCAN+SOC single point with band energies (16 atoms, 48 k-points, with a search for the band edges over many further k-points): 32 s on 16 vCPUs (AMD EPYC)."]}}